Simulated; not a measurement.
{"formula": "Co23B6", "space_group": "Fm-3m", "property": "surface energy and work function", "of": {"face": "(1 0 0)", "termination": "half a plane of Co, with B at 0.27 Å beneath it as cut"}, "method": {"name": "r²SCAN on a slab", "program": "dft", "known_error": "In our r²SCAN tests on four faces of Fe and Ni, work functions were 0.25 to 1.0 eV too low, and Fe's mean surface energy matched measurement; other magnets' are untested."}, "notes": ["The slab was started in the crystal's magnetic order, and no other was tried at the face.", "The surface stress is rough: in our test on one face of a metal, it went from 0.8 to 1.9 N/m with the mesh and the thickness.", "The moments are sizes, for each element's outermost atoms, however deep those lie. Each is within a sphere whose radius is about 0.4 of its atom's shortest bond, so a change in that bond at the face changes the value by that alone.", "The cut leaves half of one plane on each side, and a face that ends in a whole plane can have very different values.", "The cut breaks 66.9 Co–Co (2.33 to 2.84 Å) and 14.9 Co–B (2.08 Å) bonds per nm², for the two new faces together.", "The slab is bare and stoichiometric. A learned potential (PET-OMat) chose its cut and starting positions, from which r²SCAN relaxed it. A reconstruction may have been missed, and no other thickness was tried.", "The remaining notes are on the crystal's structure and ground state.", "r²SCAN puts the magnetic metals Cr, Fe and Co too low in energy beside many of their compounds, so one that has been made can seem unstable, most of all where that element is among its competing phases.", "r²SCAN can give a metal moments that are too large, or that the real one lacks, and can choose the wrong order."], "structure": {"cell": {"a": 10.373}, "sites": [["Co", "4a", 0, 0, 0], ["Co", "8c", 0.25, 0.25, 0.25], ["Co", "32f", 0.3798, 0.3798, 0.3798], ["Co", "48h", 0, 0.1706, 0.1706], ["B", "24e", 0.2759, 0, 0]], "relaxed_in": "r²SCAN", "starting_structure": "a measured one from the Crystallography Open Database", "slab": {"atoms": 58, "thickness_A": 10.4, "surface_cell": {"a": 7.33, "b": 7.33, "gamma": 90.0}}}, "values": {"surface_energy_J_per_m2": 2.71, "work_function_eV": 4.4, "tensile_surface_stress_averaged_over_directions_N_per_m": 1.0, "outer_atoms_move_out_from_slab_middle_A": {"Co": -0.41}, "moment_within_spheres_of_topmost_atoms_μB": {"Co": 2.18}, "their_moment_within_spheres_in_the_crystal_μB": {"Co": 2.23}}, "ground_state": {"method": "r²SCAN", "program": "dft", "energy_above_hull_meV_per_atom": 34, "magnetic_order": "ferromagnetic"}, "notes_on_the_results": {"notes": ["Another cut of this face gives 2.71 J/m², as the mean of its two sides."]}, "run_times": {"this_property": ["The learned potential PET-OMat, first guess at the structure, which DFT may not use (29 atoms): 9 s on 4 vCPUs (AMD EPYC).", "The learned potential PET-OMat, screening and relaxations of candidate slabs, 3 runs (at most 96 atoms): from 57 s (1 face) to 88 s (3 faces) on 16 vCPUs (AMD EPYC), summing to 3.5 min.", "r²SCAN relaxation in a fixed cell, 4 runs (spin-polarised, cell with vacuum): from 2.5 min (58 atoms, 25 k-points, 6 steps) to 11 min (87 atoms, 20 k-points, 10 steps) on 16 vCPUs, summing to 20 min.", "r²SCAN single point, 2 runs (spin-polarised): 5 s (58 atoms, 64 k-points, cell with vacuum) and 9 s (29 atoms, 864 k-points) on one H100 GPU.", "r²SCAN single point, 5 runs (spin-polarised): from 2.7 min (29 atoms, 704 k-points) to 8.0 min (87 atoms, 48 k-points, cell with vacuum) on 16 vCPUs, summing to 29 min.", "Together these used 14 vCPU-hours and 14 s of an H100.", "These runs were for 4 cuts of its faces together."]}}